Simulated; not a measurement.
{"formula": "Tl3SbO7", "space_group": "Cmcm", "property": "Bader charges", "method": {"name": "r²SCAN, with Bader's analysis of the density", "program": "our DFT code", "known_error": "In our tests on over 100 crystals, our DFT code's and VASP's mean charges of an element differed by 0.01 e in the median, and by about 0.3 e at most, in perchlorates, where our DFT code's match a calculation with all the electrons."}, "notes": ["Sites are numbered by element in the order of the structure's list, and are given only where an element's atoms differ by 0.05 e or more.", "A Bader charge is not an oxidation state: in a salt it's usually smaller, and in an alloy it also counts how the atoms share the space.", "Our own script averages the atoms' charges, and gives any maximum of the density on a bond between two like atoms of a non-metal or metalloid to those atoms.", "Electrons between the atoms, as in an electride, count as an atom's unless the density has a maximum there.", "The values leave out spin–orbit coupling."], "caution": "The crystal's structure or ground state is in some doubt; see the notes after the results.", "values": {"mean_charges_e": {"Tl": 1.67, "Sb": 3.09, "O": -1.16}, "charges_of_unlike_sites_e": {"O1": -1.02, "O2": -1.31, "O3": -1.03, "O4": -1.18}, "mean_basin_volumes_Å3": {"Tl": 15.8, "Sb": 8.9, "O": 12.8}}, "structure": {"cell": {"a": 7.396, "b": 10.563, "c": 7.477}, "sites": [["Tl", "4a", 0, 0, 0], ["Tl", "8g", 0.2393, 0.2635, 0.25], ["Sb", "4b", 0, 0.5, 0], ["O", "4c", 0, 0.1398, 0.25], ["O", "4c", 0, 0.4477, 0.25], ["O", "4c", 0, 0.874, 0.25], ["O", "16h", 0.1965, 0.3737, 0.523]], "relaxed_in": "r²SCAN", "starting_structure": "a calculated one from the Alexandria database"}, "ground_state": {"method": "r²SCAN", "program": "our DFT code", "energy_above_hull_meV_per_atom": 5, "magnetic_order": "none"}, "notes_on_the_results": {"notes": ["The remaining notes are on the crystal's structure and ground state.", "The ground state's bands, in r²SCAN, touch or overlap only slightly, and that functional can close a real gap."]}, "run_times": {"this_property": ["Our DFT code, r²SCAN single point with Bader charges (22 atoms, 300 k-points): 34 s on 16 vCPUs (Intel Xeon)."]}}